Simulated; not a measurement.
{"formula": "C13H12Br2N4OZn", "space_group": "P-1", "property": "spin–orbit splittings at the band edges", "method": {"name": "r²SCAN with spin–orbit coupling", "program": "dft", "known_error": "In our tests on 11 semiconductors with no atom heavier than tellurium, r²SCAN's split-off energies were typically 5% under the measured ones (in Carrier and Wei, arXiv:cond-mat/0403409), while its gaps are usually too narrow, and its spin splittings have had only one test against measurement (Sakano et al., arXiv:1205.3005)."}, "notes": ["The bands, and so the gap, were made self-consistent with spin–orbit coupling, with no atom moved.", "The crystal has an inversion, which with time reversal keeps every level twofold, so no band's spins are split.", "Coordinates of k are in the reciprocal axes of the conventional cell."], "caution": "The crystal's structure or ground state is in some doubt; see the notes after the results.", "values": {"r²SCAN_gap_without_the_coupling_eV": 1.8, "r²SCAN_gap_with_the_coupling_eV": 1.8, "valence_top_at": "near k = (−0.29, 0.4, 0.04)", "conduction_bottom_at": "near k = (0.22, 0.14, −0.46)", "valence_spin_splitting_meV": 0, "valence_spin_splitting_coefficient_α_eV_Å": 0, "conduction_spin_splitting_meV": 0, "conduction_spin_splitting_coefficient_α_eV_Å": 0}, "structure": {"cell": {"a": 7.401, "b": 7.628, "c": 14.748, "alpha": 93.75, "beta": 103.06, "gamma": 115.43}, "sites": [["Zn", "2i", 0.2011, 0.2106, 0.2611], ["C", "2i", 0.1516, 0.3541, 0.6258], ["C", "2i", 0.2353, 0.5446, 0.9803], ["C", "2i", 0.2727, 0.6412, 0.9058], ["C", "2i", 0.2995, 0.1175, 0.4696], ["C", "2i", 0.2937, 0.6057, 0.4797], ["C", "2i", 0.3561, 0.4948, 0.1438], ["C", "2i", 0.3651, 0.5149, 0.64], ["C", "2i", 0.3699, 0.7197, 0.4147], ["C", "2i", 0.3927, 0.6063, 0.0653], ["C", "2i", 0.382, 0.1435, 0.0033], ["C", "2i", 0.4231, 0.139, 0.56], ["C", "2i", 0.4133, 0.2338, 0.9267], ["C", "2i", 0.4278, 0.6359, 0.569], ["O", "2i", 0.1785, 0.3539, 0.1361], ["N", "2i", 0.3711, 0.2253, 0.4068], ["N", "2i", 0.461, 0.7931, 0.916], ["N", "2i", 0.4718, 0.4448, 0.784], ["N", "2i", 0.4866, 0.4449, 0.2832], ["H", "2i", 0.0687, 0.4061, 0.6645], ["H", "2i", 0.0865, 0.4179, 0.9714], ["H", "2i", 0.0627, 0.3054, 0.5515], ["H", "2i", 0.1605, 0.2306, 0.6565], ["H", "2i", 0.1583, 0.6038, 0.8381], ["H", "2i", 0.1359, 0.0111, 0.4462], ["H", "2i", 0.1342, 0.491, 0.4597], ["H", "2i", 0.2361, 0.0225, 0.0045], ["H", "2i", 0.2701, 0.6983, 0.3444], ["H", "2i", 0.2881, 0.1838, 0.8618], ["H", "2i", 0.3577, 0.0483, 0.6091], ["H", "2i", 0.4912, 0.8634, 0.8601], ["Br", "2i", 0.1152, 0.8235, 0.7069], ["Br", "2i", 0.1892, 0.9096, 0.1878]], "relaxed_in": "r²SCAN+rVV10", "starting_structure": "a measured one from the Crystallography Open Database"}, "ground_state": {"method": "r²SCAN+rVV10", "program": "dft", "energy_above_hull_meV_per_atom": 232, "magnetic_order": "none"}, "notes_on_the_results": {"notes": ["Without the coupling, neither edge is a threefold level that lies clear of the other bands, so no split-off energy is given.", "The remaining notes are on the crystal's structure and ground state.", "In our tests on crystals of molecules, so narrow a gap in r²SCAN+rVV10 was typically 25 to 40% narrower than HSE06's, which may itself be too narrow."]}, "run_times": {"this_property": ["r²SCAN single point, 2 runs (66 atoms): 18 s (18 k-points) and 27 s (60 k-points) on 16 vCPUs (Intel Xeon).", "r²SCAN single point with band energies, 3 runs (66 atoms, 18 k-points): from 43 s (bands at 30 k-points) to 52 s (bands at 83 k-points) on 16 vCPUs (Intel Xeon), summing to 2.4 min.", "r²SCAN+SOC single point with band energies (66 atoms, 18 k-points, with a search for the band edges over many further k-points): 97 s on 16 vCPUs (Intel Xeon).", "Together these used 76 vCPU-minutes."]}}